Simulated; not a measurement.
{"formula": "Nb3Ir", "space_group": "Pm-3n", "property": "sound speeds, the Debye temperature, and rough estimates of the thermal conductivity", "method": {"name": "Christoffel's equation for sound, starting from the crystal as relaxed in revPBE+D3", "program": "dft", "run_in": "revPBE+D3", "by_quantity": ["Debye temperature, longitudinal speed of sound, transverse speed of sound: revPBE+D3, from the elastic constants"], "in_general": "The elastic constants, from strained cells in the ground state's own method, give the speeds and the Debye temperature. Cahill's model gives the conductivity of a glass, and Slack's formula a rough one for the crystal, with no scattering calculated and the anharmonicity guessed from Poisson's ratio. In our test on 51 measured crystals, with r²SCAN's elastic constants, Slack's was typically off by a factor of 2.6, either way. The ground state's own program gives the stresses. Our own scripts fit the elastic constants to them, and apply the published formulas."}, "values": {"longitudinal_sound_speed_of_a_polycrystal_in_km/s": 5.8, "shear_sound_speed_of_a_polycrystal_in_km/s": 3.13, "Debye_mean_of_the_sound_speeds_in_km/s": 3.45, "highest_sound_speed_in_any_direction_in_km/s": 6.34, "lowest_sound_speed_in_any_direction_in_km/s": 2.72, "acoustic_impedance_of_a_polycrystal_in_MRayl": 69.2, "Debye_temperature_from_the_elastic_constants_in_K": 405, "least_lattice_thermal_conductivity_at_300_K_by_Cahill's_model_in_W/(m_K)": 0.92, "lattice_thermal_conductivity_at_300_K_by_Slack's_formula_in_W/(m_K)": null}, "structure": {"cell": {"a": 5.08}, "sites": [["Nb", "6c", 0.25, 0, 0.5], ["Ir", "2a", 0, 0, 0]], "relaxed_in": "revPBE+D3", "starting_structure": "a measured one from the Crystallography Open Database"}, "notes_on_the_results": {"notes": ["Sound, from the elastic constants by the DFT code's revPBE+D3: in a polycrystal 5.80 km/s lengthwise and 3.13 in shear, from a bulk modulus of 246 GPa, a shear modulus of 117 GPa and a density of 11.93 g/cm³. Its acoustic impedance is 69.2 MRayl.", "The three waves' speeds in km/s are 6.34, 2.72 and 2.72 along a. Over all directions they range from 2.72 to 6.34.", "Debye temperature: 405 K, from a mean speed of 3.45 km/s, which is over the single crystal's directions and weights the slowest waves most.", "Cahill's model gives 0.92 W/(m K) at 300 K for the conductivity that its lattice would have as a glass, which is roughly the least that it could have.", "In revPBE+D3 it is a metal, whose electrons carry and scatter heat, so Slack's estimate is left out."]}, "run_times": {"this_calculation": ["revPBE+D3 relaxation in a fixed cell for the elastic constants, 2 runs (8 atoms, 13×13×13 k-mesh): 12 s (3 steps) and 28 s (4 steps) on 16 vCPUs (AMD EPYC)."]}}